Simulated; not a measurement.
{"formula": "La8CoNiRh2", "space_group": "Cmmm", "property": "relaxed structure and formation energy", "method": {"name": "r²SCAN", "program": "dft", "known_error": "On alloys and other crystals with few anions or none in our tests, it missed measured formation enthalpies by 0.05 eV per atom and volumes by 1.5% on average. Its competing phases and elements may have used any of our builds. Put on one zero, their energies agreed within 0.13 meV per atom in nine of ten, but about one magnetic run in fifty ended in another state."}, "notes": ["A learned potential took the relaxation's first steps, and DFT finished it. No distortion of lower symmetry was looked for, except any that an order of spins or orbitals brings, so the crystal may be unstable against one.", "The hull is built from a list of measured and predicted phases of these elements, in the same method. Most of those were relaxed by a learned potential and then loosely by DFT, which in a few left the potential's cell as it was.", "In our tests the cohesive energies of 22 transition metals missed by 0.4 eV per atom on average, and a compound carries its elements' errors in proportion.", "The states at the Fermi level are averaged over about 0.1 eV.", "A label such as La1 counts that element's sites, in the structure's order.", "Our list of phases has no other structure of this formula, so none was compared.", "r²SCAN puts the magnetic metals Cr, Fe and Co too low in energy beside many of their compounds, so one that has been made can seem unstable, most of all where that element is among its competing phases. In our tests, the formation energies of CoSb, Co₂P, Zr₂Co, HfCo₂, FeGe, FeSi and Cr₃Si lay about 0.1 to 0.2 eV per atom above measured ones, but those of Pt's alloys with Cr or Fe (CrPt₃, FePt, FePt₃ and Fe₃Pt) lay about as far below."], "values": {"formation_energy_eV_per_atom": -0.319, "energy_above_hull_meV_per_atom": 66, "cohesive_energy_eV_per_atom": 4.63, "band_gap_eV": 0.0, "states_at_fermi_level_per_eV_per_atom": 0.82, "unenhanced_sommerfeld_coefficient_mJ_per_K2_per_mol_of_atoms": 1.94, "density_g_per_cm3": 6.12, "volume_Å3_per_atom": 32.42, "magnetic_order": "none", "dimensions_of_bonding": 3, "is_polar": false, "nearest_neighbours_Å": {"La–Co": 2.68, "La–Ni": 2.77, "La–Rh": 2.8}, "neighbours": {"La1": "2 Rh at 2.83 Å, 1 Co at 3.01 Å and 11 La at 3.79 to 4.18 Å", "La2": "2 Rh at 2.80 Å, 1 Ni at 3.03 Å and 1 La at 3.74 Å", "La3": "1 Co at 2.68 Å, 1 Ni at 2.77 Å, 1 Rh at 2.99 Å and 10 La (1 at 3.50 and 9 at 4.03 to 4.13 Å)", "Co": "6 La (4 at 2.68 and 2 at 3.01 Å) [octahedron, uneven bonds, angles 81 to 99°]", "Ni": "6 La (4 at 2.77 and 2 at 3.03 Å) [octahedron, angles 78 to 102°]", "Rh": "6 La (2 at 2.80, 2 at 2.83 and 2 at 2.99 Å) [octahedron, angles 84 to 96°]"}, "lowest_mixture_of_other_formulas": [{"formula": "La7Rh3", "space_group": "P6_3mc", "share_of_atoms": 0.556, "formation_energy_eV_per_atom": -0.572, "structure_is_from": "the Materials Project"}, {"formula": "La7Ni3", "space_group": "P6_3mc", "share_of_atoms": 0.278, "formation_energy_eV_per_atom": -0.2, "structure_is_from": "the Materials Project"}, {"formula": "LaCo", "space_group": "P6_3/mmc", "share_of_atoms": 0.167, "formation_energy_eV_per_atom": -0.07, "structure_is_from": "our own calculations"}], "energy_above_that_mixture_meV_per_atom": 66}, "structure": {"cell": {"a": 9.486, "b": 9.805, "c": 8.366}, "sites": [["La", "4i", 0, 0.3069, 0], ["La", "4j", 0, 0.3094, 0.5], ["La", "8o", 0.1844, 0, 0.243], ["Co", "2a", 0, 0, 0], ["Ni", "2d", 0, 0, 0.5], ["Rh", "4l", 0, 0.5, 0.2506]], "relaxed_in": "r²SCAN", "before_relaxation": {"source": "a calculated one from the Alexandria database", "space_group": "P2/m", "cell": {"a": 6.733, "b": 8.45, "c": 6.793, "beta": 91.17}, "sites": [["La", "2m", 0.278, 0, 0.6773], ["La", "2n", 0.2806, 0.5, 0.674], ["La", "4o", 0.2148, 0.243, 0.166], ["Co", "1a", 0, 0, 0], ["Ni", "1b", 0, 0.5, 0], ["Rh", "2l", 0.5, 0.2503, 0.5]]}}, "notes_on_the_results": {"notes": ["The crystal's relaxation began in space group P2/m with 12 atoms in the primitive cell, and ended within 0.03 Å of the higher symmetry of space group Cmmm.", "The formation energy is relative to double hcp La, ferromagnetic fcc Co (lower in r²SCAN than its usual form), ferromagnetic fcc Ni and fcc Rh.", "No lower state came from starting with parallel spins."]}, "run_times": {"relaxation_and_ground_state": ["The learned potential PET-OMat, first guess at the structure, which DFT may not use (12 atoms): 8 s on 4 vCPUs (AMD EPYC).", "r²SCAN single point, 2 runs (12 atoms): 41 s (120 k-points, light settings) and 44 s (36 k-points, spin-polarised) on 4 vCPUs.", "r²SCAN single point, 2 runs (12 atoms, 120 k-points, spin-polarised, light settings): 13 to 27 s each on 16 vCPUs (AMD EPYC).", "r²SCAN relaxation, 4 runs (12 atoms): from 18 s (96 k-points, 3 steps) to 3.4 min (96 k-points, spin-polarised, 8 steps) on 16 vCPUs, summing to 7.9 min.", "r²SCAN single point with band energies (12 atoms, 120 k-points, bands at 166 k-points): 24 s on 16 vCPUs (AMD EPYC).", "Together these used 2.5 vCPU-hours."]}}